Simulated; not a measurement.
{"formula": "Ag3PuBr7", "space_group": "Cm", "property": "relaxed structure and formation energy", "method": {"name": "r²SCAN+rVV10", "program": "dft", "known_error": "On compounds of Pa to Cm in our tests, with or without rVV10, it missed over 50 measured formation enthalpies by 0.07 to 0.08 eV per atom and 147 volumes by 2.2% on average."}, "notes": ["A learned potential took the relaxation's first steps, and DFT finished it. No distortion of lower symmetry was looked for, except any that an order of spins or orbitals brings, so the crystal may be unstable against one.", "The values with spin–orbit coupling rest on a further run, with no atom moved and the spins started along c. All the others leave it out. With Pa to Cm we haven't tested the coupling's effect on the formation energy against measurement, and it can differ much between functionals and between programs.", "The hull is built from a list of measured and predicted phases of these elements, in the same method. Most of those were relaxed by a learned potential and then loosely by DFT, which in a few left the potential's cell as it was.", "In our tests the cohesive energies of 22 transition metals missed by 0.4 eV per atom on average, and a compound carries its elements' errors in proportion.", "In our tests the cohesive energies of Th to Cm missed by up to 1 eV per atom.", "The density takes Pu's mass number as 244.", "A label such as Ag1 counts that element's sites, in the structure's order.", "The formation energy is relative to fcc Ag, distorted δ-Pu (not its usual form, antiferromagnetic in r²SCAN+rVV10, unlike the real metal) and solid Br₂.", "Our list of phases has no other structure of this formula, so none was compared.", "A partly filled 5f shell has several states in r²SCAN, and a calculation can end in one that is up to 0.1 eV per atom above the lowest, with another gap and another ranking of the magnetic orders.", "The moments on plutonium are the spins alone, without the orbital moment, which opposes the spin and is usually as large or larger. The real moments on plutonium, and their order, may be quite different, or they may vanish. With five 5f electrons plutonium's real moment is about 1 μB at most, and with six it is zero, so a larger spin here doesn't mean a larger real moment.", "Plutonium has no stable isotope, so this crystal is radioactive.", "Its gap is called direct or indirect in the zone of the magnetic cell, which is twice as large as the crystal's primitive cell and folds its bands. r²SCAN puts the filled 5f levels of plutonium too high and the empty ones too low, so the real gap may be much wider than r²SCAN's, as it was by 1.5 to 2 eV in our tests of three dioxides.", "Its two gaps alone don't show whether spin–orbit coupling has inverted the bands.", "r²SCAN+rVV10 can choose the wrong magnetic order, or give one to a crystal that really has none."], "caution": "Some of these results are doubtful; see the notes after them.", "values": {"formation_energy_eV_per_atom": -0.9, "energy_above_hull_meV_per_atom": 61, "cohesive_energy_eV_per_atom": 3.04, "band_gap_eV": 0.23, "gap_is_direct": false, "least_direct_gap_eV": 0.25, "density_g_per_cm3": 5.47, "volume_Å3_per_atom": 31.1, "magnetic_order": "antiferromagnetic", "kind_of_order_is_decided_in_this_method": true, "net_moment_μB_per_formula_unit": 0.0, "formation_energy_with_spin_orbit_eV_per_atom": -0.903, "band_gap_with_spin_orbit_eV": 0.48, "dimensions_of_bonding": 3, "is_polar": true, "nearest_neighbours_Å": {"Ag–Br": 2.55, "Pu–Br": 2.73}, "neighbours": {"Ag1": "4 Br (1 at 2.55, 2 at 2.69 and 1 at 3.10 Å) and 2 Ag at 3.50 Å [AgBr₄, with angles of 85, 100, 108 and 130°]", "Ag2": "5 Br at 2.73 to 2.88 Å and 1 Ag at 3.50 Å", "Pu": "6 Br (2 at 2.73, 1 at 2.76 and 3 at 2.80 Å) [PuBr₆ octahedron, angles 86 to 94°]", "Br1": "3 Ag (1 at 2.55 and 2 at 2.73 Å)", "Br2 and Br4": "1 Pu at 2.76 to 2.80 Å and 2 Ag at 2.69 to 2.87 Å", "Br3": "1 Pu at 2.80 Å and 3 Ag (2 at 2.88 and 1 at 3.10 Å)", "Br5": "1 Pu at 2.73 Å and 1 Ag at 2.75 Å"}, "shortest_distances_of_other_pairs_Å": {"Ag–Pu": 3.63}, "lowest_mixture_of_other_formulas": [{"formula": "Ag5Br6", "space_group": "C2/m", "share_of_atoms": 0.6, "formation_energy_eV_per_atom": -0.418, "structure_is_from": "Alexandria"}, {"formula": "PuBr3", "space_group": "C2/m", "share_of_atoms": 0.218, "formation_energy_eV_per_atom": -1.936, "structure_is_from": "the Materials Project"}, {"formula": "PuBr4", "space_group": "C2/c", "share_of_atoms": 0.182, "formation_energy_eV_per_atom": -1.583, "structure_is_by_analogy": true}], "energy_above_that_mixture_meV_per_atom": 61}, "structure": {"cell": {"a": 11.068, "b": 9.657, "c": 6.567, "beta": 77.11}, "sites": [["Ag", "2a", 0, 0, 0], ["Ag", "4b", 0.2002, 0.2802, 0.8513], ["Pu", "2a", 0.6996, 0, 0.3634], ["Br", "2a", 0.2313, 0, 0.8319], ["Br", "2a", 0.5556, 0, 0.0701], ["Br", "2a", 0.8563, 0, 0.6448], ["Br", "4b", -0.1491, 0.2123, 0.1548], ["Br", "4b", 0.0525, 0.2924, 0.566]], "relaxed_in": "r²SCAN+rVV10", "before_relaxation": {"source": "a calculated one from the Alexandria database", "space_group": "Cm", "cell": {"a": 12.614, "b": 8.808, "c": 7.433, "beta": 100.77}, "sites": [["Ag", "2a", 0, 0, 0], ["Ag", "4b", 0.1755, 0.27, 0.6638], ["Pu", "2a", 0.6544, 0, 0.244], ["Br", "2a", 0.1644, 0, 0.8127], ["Br", "2a", 0.5359, 0, 0.5349], ["Br", "2a", 0.7693, 0, 0.9414], ["Br", "4b", 0.0034, 0.2944, 0.0709], ["Br", "4b", 0.2942, 0.2748, 0.4005]]}}, "notes_on_the_results": {"notes": ["The crystal's relaxation moved far from the starting structure.", "Through its 4 Br, Ag1 shares edges with 2 Ag and 1 Pu, and corners with 2 Ag (Ag–Br–Ag 83°) and 1 Pu. Through its 5 Br, Ag2 shares edges with 2 Ag and 2 Pu, and corners with 2 Ag (Ag–Br–Ag 83 to 166°). Through its 6 Br, Pu shares edges with 5 Ag, and a corner with 1 Ag."]}, "run_times": {"relaxation_and_ground_state": ["The learned potential PET-OMat, first guess at the structure, which DFT may not use (11 atoms): 11 s on 4 vCPUs (AMD EPYC).", "r²SCAN+rVV10 single point, 2 runs (11 atoms, spin-polarised): 2.4 min (45 k-points, light settings) and 3.9 min (24 k-points) on 4 vCPUs (Intel Xeon).", "r²SCAN+rVV10 single point, 18 runs (spin-polarised): from 16 s (11 atoms, 50 k-points, light settings) to 2.4 min (11 atoms, 144 k-points) on 16 vCPUs, summing to 20 min.", "r²SCAN+rVV10 relaxation, unconverged (11 atoms, 48 k-points, spin-polarised, 30 steps): 18 min on 16 vCPUs (Intel Xeon).", "r²SCAN+rVV10 relaxation (11 atoms, 60 k-points, spin-polarised, 3 steps): 62 s on 16 vCPUs (AMD EPYC).", "r²SCAN+rVV10 single point with band energies, 3 runs (22 atoms, spin-polarised): from 1.9 min (24 k-points, bands at 14 k-points) to 8.9 min (60 k-points, bands at 93 k-points) on 16 vCPUs (Intel Xeon), summing to 14 min.", "r²SCAN+rVV10+SOC single point with band energies, 2 runs (22 atoms, 24 k-points): 11 min (bands at 14 k-points) and 57 min (with a search for the band edges over many further k-points) on 16 vCPUs.", "Together these used 33 vCPU-hours."]}}